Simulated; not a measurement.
{"formula": "CsLaCdTe3", "space_group": "Cmcm", "property": "electric field gradients and quadrupole couplings", "method": {"name": "r²SCAN+rVV10", "program": "dft", "known_error": "In our tests on 74 crystals, 83 quadrupole couplings of various elements lay typically 10% from the measured ones, and within 25% four times in five, though small ones can be far off."}, "notes": ["The gradients are for atoms at rest. Vzz is the tensor's principal value of largest size. A coupling is the size of eQVzz/h, for the isotope's tabulated quadrupole moment Q (Stone, IAEA, INDC(NDS)-0833, 2021). A site's number counts its element's sites in the structure's order.", "Spin–orbit coupling is left out, which can move the gradients at and beside Te. In our tests it moved some heavy elements' by next to nothing, and Bi's in Bi₂Se₃ by over half.", "The remaining notes are on the crystal's structure and ground state.", "The gap in r²SCAN+rVV10 is typically 20 to 30% too narrow, by our tests.", "With spin–orbit coupling a gap in r²SCAN+rVV10 is usually too narrow, so it needn't be nearer the real one than the gap without."], "caution": "Some of these results are doubtful; see the notes after them.", "values": {"sites": {"Cs": {"Vzz_1e21_V_per_m2": 1.37, "asymmetry": 0.62, "isotope": "133Cs", "quadrupole_coupling_size_MHz": 0.114, "highest_NQR_line_MHz": 0.023}, "La": {"Vzz_1e21_V_per_m2": 4.36, "asymmetry": 0.18, "Vzz_axis": "at 15° to its shortest bond (to Te)", "isotope": "139La", "quadrupole_coupling_size_MHz": 21.7, "highest_NQR_line_MHz": 4.63}, "Cd": {"Vzz_1e21_V_per_m2": -5.91, "asymmetry": 0.2}, "Te1": {"Vzz_1e21_V_per_m2": -18.1, "asymmetry": 0.96}, "Te2": {"Vzz_1e21_V_per_m2": 27.8, "asymmetry": 0.01}}}, "structure": {"cell": {"a": 4.661, "b": 16.607, "c": 12.196}, "sites": [["Cs", "4c", 0, 0.2535, 0.25], ["La", "4a", 0, 0, 0], ["Cd", "4c", 0, 0.5397, 0.25], ["Te", "4c", 0, 0.9351, 0.25], ["Te", "8f", 0, 0.3706, 0.5549]], "relaxed_in": "r²SCAN+rVV10", "starting_structure": "a measured one from the Crystallography Open Database"}, "ground_state": {"method": "r²SCAN+rVV10", "program": "dft", "energy_above_hull_meV_per_atom": 0, "magnetic_order": "none"}, "notes_on_the_results": {"notes": ["Where the asymmetry is near 1, Vzz's sign and axis say little."]}, "run_times": {"this_property": ["r²SCAN+rVV10 single point with electric field gradients (12 atoms, 96 k-points): 36 s on 4 vCPUs (AMD EPYC)."]}}